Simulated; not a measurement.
{"formula": "AgNi2RuO6", "space_group": "R3", "property": "infrared spectrum", "method": {"name": "r²SCAN+U (U = 2.4 eV on Ni), from the harmonic vibrations at Γ and the Born charges, with those charges from Berry phases, and with the electronic permittivity in HSE06", "program": "dft", "known_error": "In our tests of r²SCAN on 200 measured infrared and Raman lines of 41 crystals, half of the frequencies were within 1.6% and nine in ten within 7%, soft ones worst, but no intensity was compared with a measurement; none of those tests was on a magnet."}, "notes": ["In our tests HSE06's electronic permittivity was 5% below the measured one in MnO, and 7 to 25% below PBEsol+U's in four oxides.", "By symmetry, the optical modes are 9A + 9E, seen in both Raman and infrared spectra.", "Only a few kinds of bond are examined in naming a mode's motion, so it may also stretch others.", "The lines are at their harmonic, transverse frequencies. Stability away from Γ wasn't calculated. Intensities are areas, averaged over directions and for a mole of the formula as it's written. A relative one has the largest as 100. Brackets give the direction of the field that is absorbed. Only the main shares of the kinetic energy are given.", "The remaining notes are on the crystal's structure and ground state.", "r²SCAN+U can choose the wrong magnetic order, or give one to a crystal that really has none."], "caution": "The crystal's structure or ground state is in some doubt; see the notes after the results.", "structure": {"cell": {"a": 5.136, "c": 14.003}, "sites": [["Ag", "3a", 0, 0, 0], ["Ni", "3a", 0, 0, 0.2038], ["Ni", "3a", 0, 0, 0.7073], ["Ru", "3a", 0, 0, 0.5067], ["O", "9b", 0.0023, 0.3485, 0.7778], ["O", "9b", 0.0597, 0.6915, 0.2689]], "relaxed_in": "r²SCAN+U (U = 2.4 eV on Ni)", "starting_structure": "a calculated one from the Alexandria database"}, "values": {"infrared_active_lines": 18, "strongest_line_cm-1": 457, "its_intensity_km_per_mol": 2825, "total_intensity_km_per_mol": 11356, "highest_polar_longitudinal_frequency_cm-1": 631, "lines": [{"frequency_cm-1": 148, "symmetry": "A (∥ c)", "relative_intensity": 3, "raman_active": true, "kinetic_energy": "Ag 45%, Ni 32%, Ru 16%"}, {"frequency_cm-1": 188, "symmetry": "E (⊥ c)", "relative_intensity": 4, "raman_active": true, "kinetic_energy": "Ag 64%, Ni 18%"}, {"frequency_cm-1": 199, "symmetry": "A (∥ c)", "relative_intensity": 0, "raman_active": true, "kinetic_energy": "Ni 66%, Ag 20%"}, {"frequency_cm-1": 216, "symmetry": "E (⊥ c)", "relative_intensity": 0, "raman_active": true, "kinetic_energy": "Ni 76%, Ru 18%"}, {"frequency_cm-1": 251, "symmetry": "E (⊥ c)", "relative_intensity": 8, "raman_active": true, "kinetic_energy": "Ni 51%, O 29%, Ru 17%"}, {"frequency_cm-1": 272, "symmetry": "A (∥ c)", "relative_intensity": 16, "raman_active": true, "kinetic_energy": "Ni 61%, O 20%"}, {"frequency_cm-1": 297, "symmetry": "E (⊥ c)", "relative_intensity": 11, "raman_active": true, "kinetic_energy": "O 81%"}, {"frequency_cm-1": 345, "symmetry": "A (∥ c)", "relative_intensity": 4, "raman_active": true, "kinetic_energy": "O 74%, Ru 22%"}, {"frequency_cm-1": 346, "symmetry": "E (⊥ c)", "relative_intensity": 11, "raman_active": true, "kinetic_energy": "O 89%", "motion": "stretches Ni–O"}, {"frequency_cm-1": 406, "symmetry": "A (∥ c)", "relative_intensity": 5, "raman_active": true, "kinetic_energy": "O 95%", "motion": "stretches Ni–O"}, {"frequency_cm-1": 417, "symmetry": "E (⊥ c)", "relative_intensity": 6, "raman_active": true, "kinetic_energy": "O 93%", "motion": "stretches Ni–O"}, {"frequency_cm-1": 417, "symmetry": "A (∥ c)", "relative_intensity": 15, "raman_active": true, "kinetic_energy": "O 92%", "motion": "stretches Ni–O"}, {"frequency_cm-1": 457, "symmetry": "E (⊥ c)", "relative_intensity": 100, "raman_active": true, "kinetic_energy": "O 90%", "motion": "stretches Ni–O and Ru–O"}, {"frequency_cm-1": 498, "symmetry": "A (∥ c)", "relative_intensity": 70, "raman_active": true, "kinetic_energy": "O 91%", "motion": "stretches Ni–O and Ru–O"}, {"frequency_cm-1": 521, "symmetry": "E (⊥ c)", "relative_intensity": 39, "raman_active": true, "kinetic_energy": "O 93%", "motion": "stretches Ru–O and Ni–O"}, {"frequency_cm-1": 563, "symmetry": "A (∥ c)", "relative_intensity": 40, "raman_active": true, "kinetic_energy": "O 96%", "motion": "stretches Ni–O and Ru–O"}, {"frequency_cm-1": 582, "symmetry": "E (⊥ c)", "relative_intensity": 63, "raman_active": true, "kinetic_energy": "O 93%", "motion": "stretches Ru–O and Ni–O"}, {"frequency_cm-1": 605, "symmetry": "A (∥ c)", "relative_intensity": 7, "raman_active": true, "kinetic_energy": "O 99%", "motion": "stretches Ru–O"}]}, "ground_state": {"method": "r²SCAN+U", "program": "dft", "energy_above_hull_meV_per_atom": 54, "magnetic_order": "ferrimagnetic"}, "notes_on_the_results": {"notes": ["For one entry of the Born tensor of the site Ru, r²SCAN+U gives 4.82 e and HSE06 gives 7.09 e. So large a difference is rare in our runs, and either calculation's Born charges may be far off, as may any figure that rests on them.", "The Born charges, as means over directions and each element's atoms, are 3.61 for Ag, 2.26 for Ni, 5.13 for Ru and −2.21 for O. A line's dipole needn't follow from the mean Born charges, since their principal values run from 1.75 to 2.64 for Ni and from −4.81 to −0.50 for O.", "The remaining notes are on the crystal's structure and ground state.", "The crystal has moments on Ag and Ru, which have no U, and in our tests on such compounds the gap in r²SCAN+U was typically a third of HSE06's.", "The ground state leaves out spin–orbit coupling, which is strong on Ru, and can change or remove the moments, and with them the order and any gap."]}, "run_times": {"this_property": ["r²SCAN+U finite-difference Γ-point phonons with their ground state (10 atoms, 432 k-points, spin-polarised): 11 min on 16 vCPUs (Intel Xeon).", "r²SCAN+U single point with Berry-phase polarisation, 21 runs (10 atoms, 8×8×8 k-mesh, spin-polarised): 19 to 86 s each on 16 vCPUs, summing to 16 min.", "HSE06 single point (10 atoms, 98 k-points, spin-polarised): 65 s on 16 vCPUs (AMD EPYC).", "HSE06 DFPT permittivity and Born charges with their ground state (10 atoms, 98 k-points, further k-points of its own for the field's response, spin-polarised): 3.9 min on 32 vCPUs (Intel Xeon).", "Together these used 9.7 vCPU-hours."]}}